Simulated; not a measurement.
{"formula": "PbU3O8", "space_group": "P-1", "property": "effective masses", "method": {"name": "r²SCAN+U without spin–orbit coupling or phonons, as the bare bands' conductivity masses, averaged over each edge's carriers at 300 K", "program": "The DFT code and BoltzTraP2 26.3.1"}, "notes": ["A carrier's mass is the harmonic mean over directions.", "The distance to the next band is the least at one k-point, among the states within 0.1 eV of the edge.", "A density-of-states mass is that of one band with both spins which would hold as many carriers.", "The moments are held in their order, which a real crystal may have lost at 300 K. Another order, even of nearly the same energy, can halve or double a heavy mass.", "Values are capped at 50 mₑ. A heavier mass is only rough, and the interpolation's noise can make it far too light.", "These masses can depend strongly on the U, and with the same U two codes differed by a quarter in one of our tests. Real carriers in such a crystal may hop as small polarons, which are left out.", "In reality an actinide's 5f bands are much changed by spin–orbit coupling and by correlation, which are left out, so the figures for any edge that is made of them are only a rough guide.", "Coordinates of k are in the reciprocal axes of the conventional cell.", "The remaining notes are on the crystal's structure and ground state.", "The ground state's moments on uranium are the spins alone, without the orbital moments that spin–orbit coupling brings. The real moments on uranium, and their order, may be quite different, or they may vanish.", "In our tests on UO₂, CeO₂ and CeF₃, the gap in r²SCAN+U was about 1 to 3 eV too narrow (against the measured gaps in Chen and Kaltsoyannis, J. Phys. Chem. C 126, 11426, 2022; Lukens et al., Chemical Science, 2023; and Itoh et al., Journal of Luminescence, 2009).", "With spin–orbit coupling a gap in r²SCAN+U is usually too narrow, so it needn't be nearer the real one than the gap without.", "r²SCAN+U can choose the wrong magnetic order, or give one to a crystal that really has none.", "With a U, an order of the f orbitals can distort a crystal far more than it really does."], "caution": "Some of these results are doubtful; see the notes after them.", "values": {"electron_mass_mₑ": 8.8, "electron_masses_by_direction_mₑ": {"along a": 3.4, "at 2° from [01−1]": 38, "at 3° from [011]": "over 50"}, "electron_density_of_states_mass_mₑ": 9.5, "effective_density_of_conduction_states_at_300_K_per_cm3": 7.4e+20, "conduction_bottom_at": "zone-boundary point k = (0.5, 0, −0.5)", "distance_to_the_next_conduction_band_of_its_spin_eV": 0.0, "distance_to_the_conduction_bottom_of_the_other_spin_eV": 0.41, "hole_mass_mₑ": 5.7, "hole_masses_by_direction_mₑ": {"at 11° from c": 3.4, "at 8° from a": 5.0, "at 8° from the normal to the ac plane": 29}, "hole_density_of_states_mass_mₑ": 4.0, "effective_density_of_valence_states_at_300_K_per_cm3": 2e+20, "valence_top_at": "zone-boundary point k = (0.5, −0.5, 0)", "distance_to_the_next_valence_band_of_its_spin_eV": 0.18, "distance_to_the_valence_top_of_the_other_spin_eV": 1.47}, "structure": {"cell": {"a": 3.856, "b": 6.668, "c": 6.872, "alpha": 110.37, "beta": 90.31, "gamma": 90.04}, "sites": [["Pb", "1a", 0, 0, 0], ["U", "1e", 0.5, 0.5, 0], ["U", "1f", 0.5, 0, 0.5], ["U", "1g", 0, 0.5, 0.5], ["O", "2i", 0.0198, 0.1485, 0.4026], ["O", "2i", 0.0322, 0.5899, 0.8611], ["O", "2i", 0.4687, 0.604, 0.3784], ["O", "2i", 0.4831, 0.1597, 0.8545]], "relaxed_in": "r²SCAN+U (U = 1 eV on uranium)", "starting_structure": "a calculated one, made by putting other elements into a structure from the Materials Project or the Crystallography Open Database and relaxing it with the learned potential PET-OMat"}, "ground_state": {"method": "r²SCAN+U", "program": "dft", "energy_above_hull_meV_per_atom": 9, "magnetic_order": "ferromagnetic"}, "notes_on_the_results": {"notes": ["The conduction band comes within 0.02 eV of its bottom at the zone-boundary point k = (0.5, −0.5, 0) too.", "Electrons, whose edge lies at the zone-boundary point k = (0.5, 0, −0.5): 3.40 mₑ along a, 38.2 at 2° from [01−1] and 50 at 3° from [011], with a harmonic mean of 8.82. Their band comes within 0.02 eV of that edge at the zone-boundary point k = (0.5, −0.5, 0), where the gap counts as direct. Their density-of-states mass, that of one band with both spins which would hold as many carriers as all their valleys do, is 9.51 mₑ. At the edge's own wavevector, the next band of its spin lies 0.14 eV higher. Among the states within 0.1 eV of the edge, that vertical distance falls to zero. The other spin's edge lies about 0.41 eV higher.", "HSE06 puts the conduction bottom at zone-boundary point k = (0.5, 0.5, −0.5), so the electrons' masses may differ from these.", "The gap of these bands, 0.91 eV, is well under HSE06's, 1.87, so their edges may be other states than the real ones, or have other shapes.", "The remaining notes are on the crystal's structure and ground state.", "The crystal's relaxation began in space group Cmmm with 12 atoms in the primitive cell, and didn't keep that symmetry."], "on_the_method": {"known_error": "We have no test on magnets or on bands as narrow as its electrons' and holes', whose masses depend strongly on the functional and the U, and whose real carriers often hop as small polarons."}}, "run_times": {"this_property": ["r²SCAN+U single point with band energies, 4 runs (12 atoms, 360 k-points, spin-polarised): from 1.9 min (bands at 320 k-points) to 2.6 min (bands at 164 k-points) on 16 vCPUs (Intel Xeon), summing to 8.7 min.", "BoltzTraP2, band interpolation and Boltzmann transport (12 atoms, 9 bands, 423 irreducible k-points): 7 s on 4 vCPUs (Intel Xeon).", "Together these used 2.3 vCPU-hours."]}}